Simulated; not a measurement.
{"formula": "Ba4B11O20F", "space_group": "Cmc2_1", "property": "infrared spectrum", "method": {"name": "r²SCAN, from the harmonic vibrations at Γ and the Born charges", "program": "dft", "known_error": "In our tests of r²SCAN on 200 measured infrared and Raman lines of 41 crystals, half of the frequencies were within 1.6% and nine in ten within 7%, soft ones worst, but no intensity was compared with a measurement."}, "notes": ["By symmetry, the optical modes are 51A2, seen in Raman spectra alone; and 56A1 + 50B1 + 56B2, seen in both Raman and infrared spectra.", "Only a few kinds of bond are examined in naming a mode's motion, so it may also stretch others.", "The lines are at their harmonic, transverse frequencies, and a negative one is imaginary. Stability away from Γ wasn't calculated. Intensities are areas, averaged over directions and for a mole of the formula as it's written. A relative one has the largest as 100, and is null where symmetry forbids the line. Brackets give the direction of the field that is absorbed. Only the main shares of the kinetic energy are given.", "The remaining notes are on the crystal's structure and ground state.", "The gap in r²SCAN is typically 20 to 30% too narrow, by our tests."], "caution": "Some of these results are doubtful; see the notes after them.", "values": {"infrared_active_lines": 162, "strongest_line_cm-1": null, "as_calculated_for_the_unstable_structure": {"strongest_line_cm-1": 1022, "its_intensity_km_per_mol": 3367, "total_intensity_km_per_mol": 29174, "highest_polar_longitudinal_frequency_cm-1": 1453, "lines": [{"frequency_cm-1": -48, "symmetry": "A2", "relative_intensity": null, "raman_active": true, "kinetic_energy": "O 77%"}, {"frequency_cm-1": 29, "symmetry": "B1 (∥ a)", "relative_intensity": 2, "raman_active": true, "kinetic_energy": "O 52%, Ba 41%"}, {"frequency_cm-1": 34, "symmetry": "B2 (∥ b)", "relative_intensity": 2, "raman_active": true, "kinetic_energy": "Ba 65%, O 28%"}, {"frequency_cm-1": 36, "symmetry": "A1 (∥ c)", "relative_intensity": 0, "raman_active": true, "kinetic_energy": "Ba 88%"}, {"frequency_cm-1": 46, "symmetry": "B2 (∥ b)", "relative_intensity": 0, "raman_active": true, "kinetic_energy": "Ba 66%, O 27%"}, {"frequency_cm-1": 49, "symmetry": "A2", "relative_intensity": null, "raman_active": true, "kinetic_energy": "Ba 94%"}, {"frequency_cm-1": 50, "symmetry": "B1 (∥ a)", "relative_intensity": 0, "raman_active": true, "kinetic_energy": "Ba 84%"}, {"frequency_cm-1": 57, "symmetry": "A1 (∥ c)", "relative_intensity": 1, "raman_active": true, "kinetic_energy": "Ba 67%, O 26%"}, {"frequency_cm-1": 58, "symmetry": "A2", "relative_intensity": null, "raman_active": true, "kinetic_energy": "Ba 77%, O 18%"}, {"frequency_cm-1": 66, "symmetry": "A1 (∥ c)", "relative_intensity": 0, "raman_active": true, "kinetic_energy": "Ba 81%"}, {"frequency_cm-1": 70, "symmetry": "B1 (∥ a)", "relative_intensity": 0, "raman_active": true, "kinetic_energy": "O 56%, Ba 30%"}, {"frequency_cm-1": 74, "symmetry": "B2 (∥ b)", "relative_intensity": 0, "raman_active": true, "kinetic_energy": "Ba 88%"}, {"frequency_cm-1": 75, "symmetry": "A2", "relative_intensity": null, "raman_active": true, "kinetic_energy": "Ba 81%, O 16%"}, {"frequency_cm-1": 76, "symmetry": "B2 (∥ b)", "relative_intensity": 0, "raman_active": true, "kinetic_energy": "O 49%, Ba 41%"}, {"frequency_cm-1": 81, "symmetry": "A2", "relative_intensity": null, "raman_active": true, "kinetic_energy": "Ba 55%, O 38%"}, {"frequency_cm-1": 83, "symmetry": "A1 (∥ c)", "relative_intensity": 0, "raman_active": true, "kinetic_energy": "O 46%, Ba 44%"}, {"frequency_cm-1": 85, "symmetry": "A1 (∥ c)", "relative_intensity": 0, "raman_active": true, "kinetic_energy": "Ba 82%"}, {"frequency_cm-1": 87, "symmetry": "A1 (∥ c)", "relative_intensity": 0, "raman_active": true, "kinetic_energy": "Ba 83%"}, {"frequency_cm-1": 87, "symmetry": "B1 (∥ a)", "relative_intensity": 2, "raman_active": true, "kinetic_energy": "O 45%, Ba 38%"}, {"frequency_cm-1": 87, "symmetry": "A2", "relative_intensity": null, "raman_active": true, "kinetic_energy": "O 44%, Ba 40%"}, {"frequency_cm-1": 87, "symmetry": "B2 (∥ b)", "relative_intensity": 0, "raman_active": true, "kinetic_energy": "Ba 60%, O 35%"}, {"frequency_cm-1": 94, "symmetry": "A2", "relative_intensity": null, "raman_active": true, "kinetic_energy": "Ba 81%"}, {"frequency_cm-1": 96, "symmetry": "B1 (∥ a)", "relative_intensity": 0, "raman_active": true, "kinetic_energy": "Ba 74%, O 17%"}, {"frequency_cm-1": 97, "symmetry": "A1 (∥ c)", "relative_intensity": 3, "raman_active": true, "kinetic_energy": "Ba 49%, O 40%"}, {"frequency_cm-1": 98, "symmetry": "B2 (∥ b)", "relative_intensity": 0, "raman_active": true, "kinetic_energy": "Ba 79%, O 17%"}, {"frequency_cm-1": 102, "symmetry": "B1 (∥ a)", "relative_intensity": 4, "raman_active": true, "kinetic_energy": "Ba 55%, O 23%, F 19%"}, {"frequency_cm-1": 108, "symmetry": "B1 (∥ a)", "relative_intensity": 3, "raman_active": true, "kinetic_energy": "Ba 66%, O 25%"}, {"frequency_cm-1": 117, "symmetry": "B2 (∥ b)", "relative_intensity": 0, "raman_active": true, "kinetic_energy": "Ba 64%, O 30%"}, {"frequency_cm-1": 118, "symmetry": "B1 (∥ a)", "relative_intensity": 0, "raman_active": true, "kinetic_energy": "O 43%, F 33%, Ba 19%"}, {"frequency_cm-1": 119, "symmetry": "A2", "relative_intensity": null, "raman_active": true, "kinetic_energy": "F 39%, O 31%, Ba 22%"}, {"frequency_cm-1": 119, "symmetry": "A1 (∥ c)", "relative_intensity": 2, "raman_active": true, "kinetic_energy": "O 48%, Ba 41%"}, {"frequency_cm-1": 128, "symmetry": "B2 (∥ b)", "relative_intensity": 2, "raman_active": true, "kinetic_energy": "Ba 56%, O 36%"}, {"frequency_cm-1": 128, "symmetry": "A1 (∥ c)", "relative_intensity": 0, "raman_active": true, "kinetic_energy": "O 71%, Ba 20%"}, {"frequency_cm-1": 129, "symmetry": "A2", "relative_intensity": null, "raman_active": true, "kinetic_energy": "O 47%, F 36%"}, {"frequency_cm-1": 133, "symmetry": "B2 (∥ b)", "relative_intensity": 0, "raman_active": true, "kinetic_energy": "O 59%, Ba 33%"}, {"frequency_cm-1": 136, "symmetry": "B1 (∥ a)", "relative_intensity": 1, "raman_active": true, "kinetic_energy": "O 65%, F 20%"}, {"frequency_cm-1": 138, "symmetry": "A2", "relative_intensity": null, "raman_active": true, "kinetic_energy": "O 67%"}, {"frequency_cm-1": 146, "symmetry": "B2 (∥ b)", "relative_intensity": 8, "raman_active": true, "kinetic_energy": "Ba 55%, O 35%"}, {"frequency_cm-1": 153, "symmetry": "A1 (∥ c)", "relative_intensity": 0, "raman_active": true, "kinetic_energy": "O 70%, Ba 18%"}, {"frequency_cm-1": 155, "symmetry": "A1 (∥ c)", "relative_intensity": 5, "raman_active": true, "kinetic_energy": "Ba 48%, O 41%"}, {"frequency_cm-1": 156, "symmetry": "B1 (∥ a)", "relative_intensity": 0, "raman_active": true, "kinetic_energy": "O 70%"}, {"frequency_cm-1": 166, "symmetry": "A2", "relative_intensity": null, "raman_active": true, "kinetic_energy": "O 74%, B 18%"}, {"frequency_cm-1": 168, "symmetry": "B2 (∥ b)", "relative_intensity": 0, "raman_active": true, "kinetic_energy": "O 71%, B 17%"}, {"frequency_cm-1": 175, "symmetry": "B1 (∥ a)", "relative_intensity": 2, "raman_active": true, "kinetic_energy": "O 73%"}, {"frequency_cm-1": 177, "symmetry": "A1 (∥ c)", "relative_intensity": 1, "raman_active": true, "kinetic_energy": "O 79%"}, {"frequency_cm-1": 182, "symmetry": "A1 (∥ c)", "relative_intensity": 2, "raman_active": true, "kinetic_energy": "O 76%"}, {"frequency_cm-1": 186, "symmetry": "A2", "relative_intensity": null, "raman_active": true, "kinetic_energy": "O 85%"}, {"frequency_cm-1": 188, "symmetry": "B2 (∥ b)", "relative_intensity": 0, "raman_active": true, "kinetic_energy": "O 74%"}, {"frequency_cm-1": 200, "symmetry": "B2 (∥ b)", "relative_intensity": 0, "raman_active": true, "kinetic_energy": "O 81%"}, {"frequency_cm-1": 212, "symmetry": "A1 (∥ c)", "relative_intensity": 0, "raman_active": true, "kinetic_energy": "O 82%, B 17%"}, {"frequency_cm-1": 219, "symmetry": "A2", "relative_intensity": null, "raman_active": true, "kinetic_energy": "O 82%, B 16%"}, {"frequency_cm-1": 224, "symmetry": "B1 (∥ a)", "relative_intensity": 0, "raman_active": true, "kinetic_energy": "O 81%, B 18%"}, {"frequency_cm-1": 227, "symmetry": "B2 (∥ b)", "relative_intensity": 3, "raman_active": true, "kinetic_energy": "F 75%"}, {"frequency_cm-1": 237, "symmetry": "A1 (∥ c)", "relative_intensity": 0, "raman_active": true, "kinetic_energy": "F 74%, O 18%"}, {"frequency_cm-1": 254, "symmetry": "B2 (∥ b)", "relative_intensity": 0, "raman_active": true, "kinetic_energy": "O 85%"}, {"frequency_cm-1": 259, "symmetry": "A2", "relative_intensity": null, "raman_active": true, "kinetic_energy": "O 87%"}, {"frequency_cm-1": 260, "symmetry": "B1 (∥ a)", "relative_intensity": 0, "raman_active": true, "kinetic_energy": "O 88%"}, {"frequency_cm-1": 262, "symmetry": "A1 (∥ c)", "relative_intensity": 3, "raman_active": true, "kinetic_energy": "F 82%"}, {"frequency_cm-1": 266, "symmetry": "B1 (∥ a)", "relative_intensity": 0, "raman_active": true, "kinetic_energy": "O 81%, B 19%"}, {"frequency_cm-1": 274, "symmetry": "A1 (∥ c)", "relative_intensity": 0, "raman_active": true, "kinetic_energy": "O 77%"}, {"frequency_cm-1": 277, "symmetry": "B2 (∥ b)", "relative_intensity": 0, "raman_active": true, "kinetic_energy": "O 79%"}, {"frequency_cm-1": 293, "symmetry": "B2 (∥ b)", "relative_intensity": 0, "raman_active": true, "kinetic_energy": "O 82%, B 17%"}, {"frequency_cm-1": 297, "symmetry": "A2", "relative_intensity": null, "raman_active": true, "kinetic_energy": "O 85%"}, {"frequency_cm-1": 300, "symmetry": "A1 (∥ c)", "relative_intensity": 0, "raman_active": true, "kinetic_energy": "O 81%, B 18%"}, {"frequency_cm-1": 304, "symmetry": "B1 (∥ a)", "relative_intensity": 0, "raman_active": true, "kinetic_energy": "O 84%, B 15%"}, {"frequency_cm-1": 304, "symmetry": "B2 (∥ b)", "relative_intensity": 2, "raman_active": true, "kinetic_energy": "F 86%"}, {"frequency_cm-1": 307, "symmetry": "A2", "relative_intensity": null, "raman_active": true, "kinetic_energy": "O 82%, B 18%"}, {"frequency_cm-1": 327, "symmetry": "A2", "relative_intensity": null, "raman_active": true, "kinetic_energy": "O 88%"}, {"frequency_cm-1": 330, "symmetry": "B1 (∥ a)", "relative_intensity": 0, "raman_active": true, "kinetic_energy": "O 86%"}, {"frequency_cm-1": 333, "symmetry": "B2 (∥ b)", "relative_intensity": 0, "raman_active": true, "kinetic_energy": "O 80%, B 19%"}, {"frequency_cm-1": 336, "symmetry": "B1 (∥ a)", "relative_intensity": 0, "raman_active": true, "kinetic_energy": "O 92%"}, {"frequency_cm-1": 338, "symmetry": "A1 (∥ c)", "relative_intensity": 0, "raman_active": true, "kinetic_energy": "O 90%"}, {"frequency_cm-1": 342, "symmetry": "A1 (∥ c)", "relative_intensity": 0, "raman_active": true, "kinetic_energy": "O 90%"}, {"frequency_cm-1": 344, "symmetry": "A2", "relative_intensity": null, "raman_active": true, "kinetic_energy": "O 90%"}, {"frequency_cm-1": 350, "symmetry": "B2 (∥ b)", "relative_intensity": 0, "raman_active": true, "kinetic_energy": "O 91%"}, {"frequency_cm-1": 356, "symmetry": "B1 (∥ a)", "relative_intensity": 0, "raman_active": true, "kinetic_energy": "O 89%"}, {"frequency_cm-1": 362, "symmetry": "A1 (∥ c)", "relative_intensity": 0, "raman_active": true, "kinetic_energy": "O 90%"}, {"frequency_cm-1": 378, "symmetry": "B2 (∥ b)", "relative_intensity": 0, "raman_active": true, "kinetic_energy": "O 89%"}, {"frequency_cm-1": 381, "symmetry": "A2", "relative_intensity": null, "raman_active": true, "kinetic_energy": "O 91%"}, {"frequency_cm-1": 384, "symmetry": "B1 (∥ a)", "relative_intensity": 0, "raman_active": true, "kinetic_energy": "O 88%"}, {"frequency_cm-1": 398, "symmetry": "A2", "relative_intensity": null, "raman_active": true, "kinetic_energy": "O 89%"}, {"frequency_cm-1": 405, "symmetry": "A1 (∥ c)", "relative_intensity": 0, "raman_active": true, "kinetic_energy": "O 84%, B 16%"}, {"frequency_cm-1": 416, "symmetry": "B2 (∥ b)", "relative_intensity": 0, "raman_active": true, "kinetic_energy": "O 86%"}, {"frequency_cm-1": 417, "symmetry": "A1 (∥ c)", "relative_intensity": 0, "raman_active": true, "kinetic_energy": "O 87%"}, {"frequency_cm-1": 417, "symmetry": "B2 (∥ b)", "relative_intensity": 0, "raman_active": true, "kinetic_energy": "O 89%"}, {"frequency_cm-1": 437, "symmetry": "A1 (∥ c)", "relative_intensity": 0, "raman_active": true, "kinetic_energy": "O 87%"}, {"frequency_cm-1": 454, "symmetry": "B1 (∥ a)", "relative_intensity": 0, "raman_active": true, "kinetic_energy": "O 90%"}, {"frequency_cm-1": 460, "symmetry": "B1 (∥ a)", "relative_intensity": 0, "raman_active": true, "kinetic_energy": "O 83%, B 17%"}, {"frequency_cm-1": 462, "symmetry": "A1 (∥ c)", "relative_intensity": 0, "raman_active": true, "kinetic_energy": "O 79%, B 21%"}, {"frequency_cm-1": 469, "symmetry": "B2 (∥ b)", "relative_intensity": 0, "raman_active": true, "kinetic_energy": "O 79%, B 21%"}, {"frequency_cm-1": 477, "symmetry": "A2", "relative_intensity": null, "raman_active": true, "kinetic_energy": "O 85%"}, {"frequency_cm-1": 478, "symmetry": "B2 (∥ b)", "relative_intensity": 0, "raman_active": true, "kinetic_energy": "O 83%, B 17%"}, {"frequency_cm-1": 481, "symmetry": "A1 (∥ c)", "relative_intensity": 1, "raman_active": true, "kinetic_energy": "O 80%, B 20%"}, {"frequency_cm-1": 485, "symmetry": "A2", "relative_intensity": null, "raman_active": true, "kinetic_energy": "O 90%"}, {"frequency_cm-1": 486, "symmetry": "B2 (∥ b)", "relative_intensity": 0, "raman_active": true, "kinetic_energy": "O 87%"}, {"frequency_cm-1": 498, "symmetry": "A1 (∥ c)", "relative_intensity": 0, "raman_active": true, "kinetic_energy": "O 88%"}, {"frequency_cm-1": 513, "symmetry": "A2", "relative_intensity": null, "raman_active": true, "kinetic_energy": "O 80%, B 20%"}, {"frequency_cm-1": 515, "symmetry": "B1 (∥ a)", "relative_intensity": 0, "raman_active": true, "kinetic_energy": "O 81%, B 19%"}, {"frequency_cm-1": 518, "symmetry": "B2 (∥ b)", "relative_intensity": 0, "raman_active": true, "kinetic_energy": "O 85%, B 15%"}, {"frequency_cm-1": 524, "symmetry": "B1 (∥ a)", "relative_intensity": 2, "raman_active": true, "kinetic_energy": "O 85%"}, {"frequency_cm-1": 534, "symmetry": "A2", "relative_intensity": null, "raman_active": true, "kinetic_energy": "O 82%, B 18%"}, {"frequency_cm-1": 553, "symmetry": "B2 (∥ b)", "relative_intensity": 0, "raman_active": true, "kinetic_energy": "O 75%, B 25%"}, {"frequency_cm-1": 557, "symmetry": "A1 (∥ c)", "relative_intensity": 0, "raman_active": true, "kinetic_energy": "O 80%, B 20%"}, {"frequency_cm-1": 558, "symmetry": "A2", "relative_intensity": null, "raman_active": true, "kinetic_energy": "O 78%, B 22%"}, {"frequency_cm-1": 569, "symmetry": "B1 (∥ a)", "relative_intensity": 0, "raman_active": true, "kinetic_energy": "O 76%, B 24%"}, {"frequency_cm-1": 577, "symmetry": "A1 (∥ c)", "relative_intensity": 0, "raman_active": true, "kinetic_energy": "O 80%, B 20%"}, {"frequency_cm-1": 581, "symmetry": "B2 (∥ b)", "relative_intensity": 2, "raman_active": true, "kinetic_energy": "O 79%, B 21%"}, {"frequency_cm-1": 583, "symmetry": "A2", "relative_intensity": null, "raman_active": true, "kinetic_energy": "O 62%, B 38%"}, {"frequency_cm-1": 585, "symmetry": "B1 (∥ a)", "relative_intensity": 0, "raman_active": true, "kinetic_energy": "O 71%, B 29%"}, {"frequency_cm-1": 605, "symmetry": "A2", "relative_intensity": null, "raman_active": true, "kinetic_energy": "O 65%, B 35%"}, {"frequency_cm-1": 613, "symmetry": "B1 (∥ a)", "relative_intensity": 2, "raman_active": true, "kinetic_energy": "O 67%, B 33%"}, {"frequency_cm-1": 618, "symmetry": "B2 (∥ b)", "relative_intensity": 0, "raman_active": true, "kinetic_energy": "O 71%, B 29%"}, {"frequency_cm-1": 630, "symmetry": "A2", "relative_intensity": null, "raman_active": true, "kinetic_energy": "O 61%, B 39%"}, {"frequency_cm-1": 640, "symmetry": "B1 (∥ a)", "relative_intensity": 0, "raman_active": true, "kinetic_energy": "B 53%, O 47%"}, {"frequency_cm-1": 642, "symmetry": "A1 (∥ c)", "relative_intensity": 0, "raman_active": true, "kinetic_energy": "O 77%, B 23%"}, {"frequency_cm-1": 661, "symmetry": "B2 (∥ b)", "relative_intensity": 3, "raman_active": true, "kinetic_energy": "O 67%, B 33%"}, {"frequency_cm-1": 662, "symmetry": "A1 (∥ c)", "relative_intensity": 1, "raman_active": true, "kinetic_energy": "O 63%, B 37%"}, {"frequency_cm-1": 678, "symmetry": "B1 (∥ a)", "relative_intensity": 0, "raman_active": true, "kinetic_energy": "O 53%, B 47%"}, {"frequency_cm-1": 682, "symmetry": "A2", "relative_intensity": null, "raman_active": true, "kinetic_energy": "O 66%, B 34%"}, {"frequency_cm-1": 690, "symmetry": "A1 (∥ c)", "relative_intensity": 0, "raman_active": true, "kinetic_energy": "B 59%, O 41%"}, {"frequency_cm-1": 692, "symmetry": "B2 (∥ b)", "relative_intensity": 4, "raman_active": true, "kinetic_energy": "O 57%, B 43%"}, {"frequency_cm-1": 695, "symmetry": "B1 (∥ a)", "relative_intensity": 0, "raman_active": true, "kinetic_energy": "O 68%, B 32%"}, {"frequency_cm-1": 696, "symmetry": "A1 (∥ c)", "relative_intensity": 0, "raman_active": true, "kinetic_energy": "O 53%, B 47%"}, {"frequency_cm-1": 699, "symmetry": "B2 (∥ b)", "relative_intensity": 0, "raman_active": true, "kinetic_energy": "B 52%, O 48%"}, {"frequency_cm-1": 705, "symmetry": "A1 (∥ c)", "relative_intensity": 1, "raman_active": true, "kinetic_energy": "B 51%, O 49%"}, {"frequency_cm-1": 709, "symmetry": "A1 (∥ c)", "relative_intensity": 2, "raman_active": true, "kinetic_energy": "B 54%, O 46%"}, {"frequency_cm-1": 709, "symmetry": "B2 (∥ b)", "relative_intensity": 3, "raman_active": true, "kinetic_energy": "B 66%, O 34%"}, {"frequency_cm-1": 711, "symmetry": "A2", "relative_intensity": null, "raman_active": true, "kinetic_energy": "B 65%, O 35%"}, {"frequency_cm-1": 714, "symmetry": "B1 (∥ a)", "relative_intensity": 0, "raman_active": true, "kinetic_energy": "B 59%, O 41%"}, {"frequency_cm-1": 720, "symmetry": "A2", "relative_intensity": null, "raman_active": true, "kinetic_energy": "O 52%, B 47%"}, {"frequency_cm-1": 730, "symmetry": "B2 (∥ b)", "relative_intensity": 0, "raman_active": true, "kinetic_energy": "O 53%, B 47%"}, {"frequency_cm-1": 733, "symmetry": "B1 (∥ a)", "relative_intensity": 0, "raman_active": true, "kinetic_energy": "O 66%, B 34%"}, {"frequency_cm-1": 739, "symmetry": "A1 (∥ c)", "relative_intensity": 1, "raman_active": true, "kinetic_energy": "O 75%, B 25%"}, {"frequency_cm-1": 740, "symmetry": "A2", "relative_intensity": null, "raman_active": true, "kinetic_energy": "O 69%, B 31%"}, {"frequency_cm-1": 748, "symmetry": "A1 (∥ c)", "relative_intensity": 7, "raman_active": true, "kinetic_energy": "O 74%, B 26%"}, {"frequency_cm-1": 749, "symmetry": "A2", "relative_intensity": null, "raman_active": true, "kinetic_energy": "O 79%, B 21%"}, {"frequency_cm-1": 751, "symmetry": "B1 (∥ a)", "relative_intensity": 2, "raman_active": true, "kinetic_energy": "O 73%, B 27%"}, {"frequency_cm-1": 753, "symmetry": "B2 (∥ b)", "relative_intensity": 2, "raman_active": true, "kinetic_energy": "O 68%, B 32%"}, {"frequency_cm-1": 754, "symmetry": "B2 (∥ b)", "relative_intensity": 0, "raman_active": true, "kinetic_energy": "O 78%, B 22%"}, {"frequency_cm-1": 754, "symmetry": "B1 (∥ a)", "relative_intensity": 5, "raman_active": true, "kinetic_energy": "O 89%"}, {"frequency_cm-1": 758, "symmetry": "A1 (∥ c)", "relative_intensity": 3, "raman_active": true, "kinetic_energy": "O 84%, B 16%"}, {"frequency_cm-1": 761, "symmetry": "B2 (∥ b)", "relative_intensity": 0, "raman_active": true, "kinetic_energy": "O 88%"}, {"frequency_cm-1": 775, "symmetry": "A2", "relative_intensity": null, "raman_active": true, "kinetic_energy": "O 81%, B 19%"}, {"frequency_cm-1": 815, "symmetry": "B2 (∥ b)", "relative_intensity": 2, "raman_active": true, "kinetic_energy": "O 70%, B 30%"}, {"frequency_cm-1": 822, "symmetry": "A1 (∥ c)", "relative_intensity": 1, "raman_active": true, "kinetic_energy": "O 68%, B 32%"}, {"frequency_cm-1": 834, "symmetry": "B1 (∥ a)", "relative_intensity": 2, "raman_active": true, "kinetic_energy": "O 58%, B 42%", "motion": "stretches B–O"}, {"frequency_cm-1": 836, "symmetry": "A2", "relative_intensity": null, "raman_active": true, "kinetic_energy": "O 66%, B 34%", "motion": "stretches B–O"}, {"frequency_cm-1": 853, "symmetry": "A2", "relative_intensity": null, "raman_active": true, "kinetic_energy": "O 52%, B 48%", "motion": "stretches B–O"}, {"frequency_cm-1": 861, "symmetry": "B1 (∥ a)", "relative_intensity": 19, "raman_active": true, "kinetic_energy": "B 52%, O 48%", "motion": "stretches B–O"}, {"frequency_cm-1": 864, "symmetry": "B2 (∥ b)", "relative_intensity": 13, "raman_active": true, "kinetic_energy": "O 55%, B 45%"}, {"frequency_cm-1": 873, "symmetry": "A2", "relative_intensity": null, "raman_active": true, "kinetic_energy": "B 56%, O 44%", "motion": "stretches B–O"}, {"frequency_cm-1": 874, "symmetry": "A1 (∥ c)", "relative_intensity": 1, "raman_active": true, "kinetic_energy": "O 53%, B 47%", "motion": "stretches B–O"}, {"frequency_cm-1": 895, "symmetry": "A1 (∥ c)", "relative_intensity": 14, "raman_active": true, "kinetic_energy": "B 60%, O 40%", "motion": "stretches B–O"}, {"frequency_cm-1": 898, "symmetry": "B2 (∥ b)", "relative_intensity": 0, "raman_active": true, "kinetic_energy": "B 57%, O 43%", "motion": "stretches B–O"}, {"frequency_cm-1": 898, "symmetry": "B1 (∥ a)", "relative_intensity": 17, "raman_active": true, "kinetic_energy": "B 59%, O 41%", "motion": "stretches B–O"}, {"frequency_cm-1": 902, "symmetry": "A2", "relative_intensity": null, "raman_active": true, "kinetic_energy": "B 65%, O 35%", "motion": "stretches B–O"}, {"frequency_cm-1": 914, "symmetry": "A1 (∥ c)", "relative_intensity": 11, "raman_active": true, "kinetic_energy": "B 54%, O 45%", "motion": "stretches B–O"}, {"frequency_cm-1": 916, "symmetry": "B2 (∥ b)", "relative_intensity": 0, "raman_active": true, "kinetic_energy": "O 53%, B 47%", "motion": "stretches B–O"}, {"frequency_cm-1": 920, "symmetry": "B2 (∥ b)", "relative_intensity": 0, "raman_active": true, "kinetic_energy": "B 55%, O 45%", "motion": "stretches B–O"}, {"frequency_cm-1": 927, "symmetry": "B1 (∥ a)", "relative_intensity": 11, "raman_active": true, "kinetic_energy": "B 50%, O 50%", "motion": "stretches B–O"}, {"frequency_cm-1": 931, "symmetry": "A2", "relative_intensity": null, "raman_active": true, "kinetic_energy": "B 50%, O 50%", "motion": "stretches B–O"}, {"frequency_cm-1": 942, "symmetry": "A1 (∥ c)", "relative_intensity": 0, "raman_active": true, "kinetic_energy": "O 51%, B 49%", "motion": "stretches B–O"}, {"frequency_cm-1": 948, "symmetry": "B2 (∥ b)", "relative_intensity": 73, "raman_active": true, "kinetic_energy": "O 53%, B 47%", "motion": "stretches B–O"}, {"frequency_cm-1": 955, "symmetry": "A1 (∥ c)", "relative_intensity": 41, "raman_active": true, "kinetic_energy": "B 61%, O 39%", "motion": "stretches B–O"}, {"frequency_cm-1": 959, "symmetry": "B1 (∥ a)", "relative_intensity": 6, "raman_active": true, "kinetic_energy": "B 64%, O 36%", "motion": "stretches B–O"}, {"frequency_cm-1": 963, "symmetry": "A2", "relative_intensity": null, "raman_active": true, "kinetic_energy": "O 51%, B 49%", "motion": "stretches B–O"}, {"frequency_cm-1": 970, "symmetry": "B1 (∥ a)", "relative_intensity": 8, "raman_active": true, "kinetic_energy": "O 54%, B 46%", "motion": "stretches B–O"}, {"frequency_cm-1": 976, "symmetry": "A1 (∥ c)", "relative_intensity": 53, "raman_active": true, "kinetic_energy": "B 56%, O 43%", "motion": "stretches B–O"}, {"frequency_cm-1": 977, "symmetry": "B2 (∥ b)", "relative_intensity": 7, "raman_active": true, "kinetic_energy": "O 62%, B 38%", "motion": "stretches B–O"}, {"frequency_cm-1": 987, "symmetry": "A2", "relative_intensity": null, "raman_active": true, "kinetic_energy": "O 62%, B 38%", "motion": "stretches B–O"}, {"frequency_cm-1": 993, "symmetry": "A1 (∥ c)", "relative_intensity": 35, "raman_active": true, "kinetic_energy": "O 74%, B 26%", "motion": "stretches B–O"}, {"frequency_cm-1": 998, "symmetry": "B1 (∥ a)", "relative_intensity": 9, "raman_active": true, "kinetic_energy": "B 55%, O 45%", "motion": "stretches B–O"}, {"frequency_cm-1": 1009, "symmetry": "B2 (∥ b)", "relative_intensity": 2, "raman_active": true, "kinetic_energy": "O 64%, B 36%", "motion": "stretches B–O"}, {"frequency_cm-1": 1022, "symmetry": "A2", "relative_intensity": null, "raman_active": true, "kinetic_energy": "B 61%, O 39%", "motion": "stretches B–O"}, {"frequency_cm-1": 1022, "symmetry": "B1 (∥ a)", "relative_intensity": 100, "raman_active": true, "kinetic_energy": "B 56%, O 44%", "motion": "stretches B–O"}, {"frequency_cm-1": 1025, "symmetry": "A1 (∥ c)", "relative_intensity": 0, "raman_active": true, "kinetic_energy": "O 64%, B 36%", "motion": "stretches B–O"}, {"frequency_cm-1": 1040, "symmetry": "B2 (∥ b)", "relative_intensity": 52, "raman_active": true, "kinetic_energy": "B 57%, O 43%", "motion": "stretches B–O"}, {"frequency_cm-1": 1056, "symmetry": "B1 (∥ a)", "relative_intensity": 1, "raman_active": true, "kinetic_energy": "O 59%, B 41%", "motion": "stretches B–O"}, {"frequency_cm-1": 1076, "symmetry": "A2", "relative_intensity": null, "raman_active": true, "kinetic_energy": "B 58%, O 42%", "motion": "stretches B–O"}, {"frequency_cm-1": 1103, "symmetry": "A2", "relative_intensity": null, "raman_active": true, "kinetic_energy": "B 53%, O 47%", "motion": "stretches B–O"}, {"frequency_cm-1": 1103, "symmetry": "A1 (∥ c)", "relative_intensity": 3, "raman_active": true, "kinetic_energy": "O 64%, B 36%", "motion": "stretches B–O"}, {"frequency_cm-1": 1112, "symmetry": "B1 (∥ a)", "relative_intensity": 0, "raman_active": true, "kinetic_energy": "O 64%, B 36%", "motion": "stretches B–O"}, {"frequency_cm-1": 1113, "symmetry": "B1 (∥ a)", "relative_intensity": 0, "raman_active": true, "kinetic_energy": "B 63%, O 37%", "motion": "stretches B–O"}, {"frequency_cm-1": 1115, "symmetry": "A2", "relative_intensity": null, "raman_active": true, "kinetic_energy": "B 64%, O 36%", "motion": "stretches B–O"}, {"frequency_cm-1": 1115, "symmetry": "B2 (∥ b)", "relative_intensity": 4, "raman_active": true, "kinetic_energy": "B 67%, O 33%", "motion": "stretches B–O"}, {"frequency_cm-1": 1125, "symmetry": "A1 (∥ c)", "relative_intensity": 0, "raman_active": true, "kinetic_energy": "B 77%, O 23%", "motion": "stretches B–O"}, {"frequency_cm-1": 1126, "symmetry": "B1 (∥ a)", "relative_intensity": 3, "raman_active": true, "kinetic_energy": "B 65%, O 35%", "motion": "stretches B–O"}, {"frequency_cm-1": 1138, "symmetry": "A1 (∥ c)", "relative_intensity": 0, "raman_active": true, "kinetic_energy": "B 60%, O 40%", "motion": "stretches B–O"}, {"frequency_cm-1": 1142, "symmetry": "B2 (∥ b)", "relative_intensity": 3, "raman_active": true, "kinetic_energy": "B 64%, O 36%", "motion": "stretches B–O"}, {"frequency_cm-1": 1155, "symmetry": "A2", "relative_intensity": null, "raman_active": true, "kinetic_energy": "B 58%, O 42%", "motion": "stretches B–O"}, {"frequency_cm-1": 1156, "symmetry": "B2 (∥ b)", "relative_intensity": 0, "raman_active": true, "kinetic_energy": "B 58%, O 42%", "motion": "stretches B–O"}, {"frequency_cm-1": 1168, "symmetry": "B2 (∥ b)", "relative_intensity": 0, "raman_active": true, "kinetic_energy": "B 76%, O 24%", "motion": "stretches B–O"}, {"frequency_cm-1": 1177, "symmetry": "A1 (∥ c)", "relative_intensity": 0, "raman_active": true, "kinetic_energy": "B 73%, O 27%", "motion": "stretches B–O"}, {"frequency_cm-1": 1231, "symmetry": "A2", "relative_intensity": null, "raman_active": true, "kinetic_energy": "B 71%, O 29%", "motion": "stretches B–O"}, {"frequency_cm-1": 1238, "symmetry": "B1 (∥ a)", "relative_intensity": 48, "raman_active": true, "kinetic_energy": "B 71%, O 29%", "motion": "stretches B–O"}, {"frequency_cm-1": 1324, "symmetry": "A1 (∥ c)", "relative_intensity": 10, "raman_active": true, "kinetic_energy": "B 75%, O 25%", "motion": "stretches B–O"}, {"frequency_cm-1": 1327, "symmetry": "A2", "relative_intensity": null, "raman_active": true, "kinetic_energy": "B 75%, O 25%", "motion": "stretches B–O"}, {"frequency_cm-1": 1332, "symmetry": "B2 (∥ b)", "relative_intensity": 88, "raman_active": true, "kinetic_energy": "B 75%, O 25%", "motion": "stretches B–O"}, {"frequency_cm-1": 1343, "symmetry": "B1 (∥ a)", "relative_intensity": 0, "raman_active": true, "kinetic_energy": "B 77%, O 23%", "motion": "stretches B–O"}, {"frequency_cm-1": 1351, "symmetry": "B1 (∥ a)", "relative_intensity": 2, "raman_active": true, "kinetic_energy": "B 71%, O 29%", "motion": "stretches B–O"}, {"frequency_cm-1": 1356, "symmetry": "A1 (∥ c)", "relative_intensity": 41, "raman_active": true, "kinetic_energy": "B 77%, O 23%", "motion": "stretches B–O"}, {"frequency_cm-1": 1359, "symmetry": "B2 (∥ b)", "relative_intensity": 23, "raman_active": true, "kinetic_energy": "B 75%, O 25%", "motion": "stretches B–O"}, {"frequency_cm-1": 1369, "symmetry": "A2", "relative_intensity": null, "raman_active": true, "kinetic_energy": "B 73%, O 27%", "motion": "stretches B–O"}, {"frequency_cm-1": 1373, "symmetry": "A1 (∥ c)", "relative_intensity": 3, "raman_active": true, "kinetic_energy": "B 75%, O 25%", "motion": "stretches B–O"}, {"frequency_cm-1": 1382, "symmetry": "B2 (∥ b)", "relative_intensity": 7, "raman_active": true, "kinetic_energy": "B 72%, O 28%", "motion": "stretches B–O"}, {"frequency_cm-1": 1394, "symmetry": "A1 (∥ c)", "relative_intensity": 18, "raman_active": true, "kinetic_energy": "B 71%, O 29%", "motion": "stretches B–O"}, {"frequency_cm-1": 1394, "symmetry": "B2 (∥ b)", "relative_intensity": 1, "raman_active": true, "kinetic_energy": "B 71%, O 29%", "motion": "stretches B–O"}, {"frequency_cm-1": 1399, "symmetry": "B1 (∥ a)", "relative_intensity": 10, "raman_active": true, "kinetic_energy": "B 72%, O 28%", "motion": "stretches B–O"}, {"frequency_cm-1": 1421, "symmetry": "B1 (∥ a)", "relative_intensity": 19, "raman_active": true, "kinetic_energy": "B 71%, O 29%", "motion": "stretches B–O"}, {"frequency_cm-1": 1426, "symmetry": "A1 (∥ c)", "relative_intensity": 1, "raman_active": true, "kinetic_energy": "B 70%, O 29%", "motion": "stretches B–O"}, {"frequency_cm-1": 1428, "symmetry": "A2", "relative_intensity": null, "raman_active": true, "kinetic_energy": "B 71%, O 29%", "motion": "stretches B–O"}, {"frequency_cm-1": 1443, "symmetry": "A2", "relative_intensity": null, "raman_active": true, "kinetic_energy": "B 68%, O 32%", "motion": "stretches B–O"}, {"frequency_cm-1": 1453, "symmetry": "B2 (∥ b)", "relative_intensity": 0, "raman_active": true, "kinetic_energy": "B 68%, O 32%", "motion": "stretches B–O"}]}}, "structure": {"cell": {"a": 18.841, "b": 10.727, "c": 8.648}, "sites": [["Ba", "4a", 0, 0.0845, 0], ["Ba", "4a", 0, 0.3283, 0.3689], ["Ba", "8b", 0.1728, 0.2519, 0.7037], ["B", "4a", 0, 0.3279, 0.7795], ["B", "8b", 0.0652, 0.4167, 0.0112], ["B", "8b", 0.148, 0.2536, 0.1033], ["B", "8b", 0.1627, 0.0993, 0.3143], ["B", "8b", 0.1798, 0.032, 0.0493], ["B", "8b", 0.19, 0.4671, 0.0295], ["O", "4a", 0, 0.2421, 0.6663], ["O", "4a", 0, 0.4761, 0.0544], ["O", "8b", 0.063, 0.369, 0.8481], ["O", "8b", 0.08, 0.3129, 0.1144], ["O", "8b", 0.1224, 0.4878, 0.5188], ["O", "8b", 0.1425, 0.1435, 0.0029], ["O", "8b", 0.1535, 0.0794, 0.4688], ["O", "8b", 0.1652, 0.0014, 0.214], ["O", "8b", 0.1713, 0.2185, 0.262], ["O", "8b", 0.203, 0.3409, 0.0395], ["O", "8b", 0.2434, 0.4471, 0.5291], ["F", "4a", 0, 0.0888, 0.2957]], "relaxed_in": "r²SCAN", "starting_structure": "a measured one from the Crystallography Open Database"}, "ground_state": {"method": "r²SCAN", "program": "dft", "energy_above_hull_meV_per_atom": 0, "magnetic_order": "none"}, "notes_on_the_results": {"notes": ["The second strongest line, at 1332 cm⁻¹, is 88% as strong as the strongest, so a small error could make them change places. No line or strength counts as a value, since the structure is unstable.", "The Born charges, as means over directions and each element's atoms, are 2.69 for Ba, 2.23 for B, −1.69 for O and −1.37 for F. A line's dipole needn't follow from the mean Born charges, since their principal values run from 2.18 to 3.41 for Ba, from 0.58 to 3.07 for B, from −2.78 to −0.78 for O and from −1.80 to −0.96 for F.", "An imaginary frequency means that in r²SCAN the crystal would distort along that vibration. Moving the atoms along the vibration at 48i cm⁻¹ would lower the space group to P2_1.", "The polar mode at 29 cm⁻¹ is so soft that a small error in the forces would move it far."]}, "run_times": {"this_property": ["r²SCAN DFPT Γ-point phonons, permittivity and Born charges with their ground state (72 atoms, 16 k-points, further k-points of its own for the field's response): 13 min on 16 vCPUs (Intel Xeon)."]}}